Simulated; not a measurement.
{"formula": "K2TlSnCl5", "space_group": "Cmc2_1", "property": "Mössbauer parameters", "of": {"nucleus": "119Sn"}, "method": {"name": "r²SCAN+rVV10", "program": "dft", "known_error": "In our tests its isomer shifts missed 27 measured ones by 0.12 mm/s on average, and its splittings were typically a quarter off, and too large for tin(II)."}, "notes": ["The parameters are for atoms at rest. Velocities are for the γ ray of 23.87 keV. The splitting has the sign of eQVzz, for the excited level's tabulated quadrupole moment Q of −132 mb (Stone, IAEA, INDC(NDS)-0833, 2021).", "The isomer shift is against CaSnO₃ or SnO₂, from the density at the nucleus by a straight line that is fitted to the measured shifts of 27 sites. How well it ranks similar crystals hasn't been tested.", "Spin–orbit coupling is left out, which can move the gradients at and beside Tl and Sn. In our tests it moved some heavy elements' by next to nothing, and Bi's in Bi₂Se₃ by over half.", "The remaining notes are on the crystal's structure and ground state.", "Without spin–orbit coupling, the gap in r²SCAN+rVV10 of a halide of Tl or Pb is typically about 10% too narrow.", "With spin–orbit coupling a gap in r²SCAN+rVV10 is usually too narrow, so it needn't be nearer the real one than the gap without."], "caution": "The crystal's structure or ground state is in some doubt; see the notes after the results.", "structure": {"cell": {"a": 5.231, "b": 17.493, "c": 11.444}, "sites": [["K", "4a", 0, 0.1118, 0], ["K", "4a", 0, 0.1388, 0.3757], ["Tl", "4a", 0, 0.2152, 0.676], ["Sn", "4a", 0, 0.4555, 0.2222], ["Cl", "4a", 0, 0.0148, 0.7331], ["Cl", "4a", 0, 0.2891, 0.0168], ["Cl", "4a", 0, 0.3187, 0.346], ["Cl", "4a", 0, 0.3788, 0.6823], ["Cl", "4a", 0, 0.4927, 0.9324]], "relaxed_in": "r²SCAN+rVV10", "starting_structure": "a calculated one from the Alexandria database"}, "values": {"sites": {"Sn": {"isomer_shift_mm_per_s": 3.93, "quadrupole_splitting_mm_per_s": 0.86, "Vzz_1e21_V_per_m2": -9.97, "asymmetry": 0.5, "Vzz_axis": "towards a neighbouring Cl"}}}, "ground_state": {"method": "r²SCAN+rVV10", "program": "dft", "energy_above_hull_meV_per_atom": 58, "magnetic_order": "none"}, "notes_on_the_results": {"notes": ["By Löwdin's projections, Sn's valence shell holds 1.86 s and 1.45 p electrons, of which the p orbital along the axis of Vzz holds 0.54 electrons, and the two across it 0.46 each on average. These counts move charge from anions to cations, so they compare only between sites with like neighbours, and to about 0.03 electron. In our tests an imbalance of under 0.2 electron followed the gradient poorly. In a few test crystals an s electron was worth about +3.6 mm/s of shift, and a p electron −0.4.", "The remaining notes are on the crystal's structure and ground state.", "The crystal's relaxation moved far from the starting structure."]}, "run_times": {"this_property": ["r²SCAN+rVV10 single point with electric field gradients (18 atoms, 96 k-points): 26 s on 16 vCPUs (Intel Xeon).", "r²SCAN+rVV10 single point (18 atoms, 96 k-points): 34 s on 16 vCPUs (Intel Xeon).", "Together these used 16 vCPU-minutes."]}}